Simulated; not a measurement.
{"step": "acac* + H2O* → Hacac* + OH*", "abbreviations": {"Hacac": "acetylacetone (enol), C5H8O2", "acac": "acetylacetonate, C5H7O2"}, "face": "Rh(100)", "about": "Part of a network of reactions for the thermal atomic layer deposition of Rh on itself. The slab was cut from the crystal at rev-vdW-DF2's lattice (a = 3.811 Å), and is 7.6 Å thick, with its lowest 60% of atoms held. In rev-vdW-DF2 its surface energy is 14% above that of the lowest face that was tried, (111). In rev-vdW-DF2's tests of this slab with Cl, CO and an adatom, a finer k-mesh than the energies' moved an energy of adsorption by up to 0.01 eV (0.6%), a wider cell (where the site was the same) by 0.007 eV (0.4%), and more held layers by 0.02 eV (1.1%), where the percentages are of those energies' mean size.", "method": "Plane-wave PAW DFT in our DFT code. rev-vdW-DF2 made the structures and vibrations, from starts that learned potentials proposed, and r²SCAN+rVV10, optB88-vdW and RPBE are single points on those structures. optB88-vdW is close kin to rev-vdW-DF2, so their agreement shows little, and RPBE has no dispersion, so it binds large fragments too weakly. A star marks what is adsorbed. Each fragment is alone in its cell on a clean face, where a film that grows is crowded and rough. Energies are electronic, with no zero-point energy unless they say so. The slab is Rh80, with its lowest 48 atoms held, in a cell of 1.16 nm² by 25 Å, with a dipole correction. Its k-mesh is 2×2 shifted for structures and 3×3 for energies, which are extrapolated from a Gaussian smearing of 0.2 eV. Each energy had a search for lower electronic states. rev-vdW-DF2's also tested for a magnet, and the other methods have spin only where it found one. Wavenumbers are with the slab held still, so by the reduced mass the stretch of a bond to one of its atoms is too low, by up to about half where that atom is much the lighter. Reactants and products are each at their lowest found, and apart, from runs that aren't among those timed here. Atoms count as bonded within 1.22 times the sum of their covalent radii plus 0.1 Å, and hollows of different stacking aren't told apart.", "search": "The learned potential PET-MAD began 18 scans and 40 guesses with the bonds half made, and refined the lowest, which it also tried at 24 other places. Another learned potential climbed from 32 copies of the lowest tops. DFT tried 2 of the lowest paths, and a lower one may exist. Moves between sites and conformers are taken to be faster than the step. One calculator jumped between all these structures, which is the likely cause of any warning on its trajectory's energy.", "known_errors": ["Against 15 barriers of small molecules on Ru, Rh, Ir and NiAl, derived from measurements (three are those of functionals that match molecular beams, one of them RPBE), the mean absolute error was 0.41 eV (46% of the mean size) in rev-vdW-DF2, 0.50 (55%) in r²SCAN+rVV10, 0.35 (39%) in optB88-vdW and 0.16 (18%) in RPBE. On average rev-vdW-DF2 put the 7 from the gas 0.56 eV (77%) too low, the 5 splittings on the surface 0.29 eV (31%) too low and the 3 recombinations 0.28 eV (22%) too high. In rev-vdW-DF2, 29 differences between them of over 0.2 eV (0.87 on average) were 58% off, and 86% had the right sign. So rev-vdW-DF2 missed our pass mark (0.2 eV and 25%, with differences under 50% off and 85% right in sign). RPBE met it. Trends between faces are barely tested. No measured case had a halogen, a precursor or a large ligand, or was on Mo or a silicide.", "A random 162 steps were searched again on PET-MAD alone, about three times as hard and from another seed. In rev-vdW-DF2 its top was over 0.1 eV lower (about 14% of a typical barrier) in 24, and that much higher in 11. Only 10 of the lower ones were converged saddles that lead to the products, and those were at most 0.5 eV lower.", "As a test of the program alone, VASP made r²SCAN+rVV10 single points on the same structures for 1099 steps of smaller fragments without spin. Its barriers differed from our DFT code's by a mean 0.004 eV (0.6% of their mean size), and by at most 0.03."], "outcome": "The top is a saddle that was converged on DFT's forces, with a negative curvature along its mode. DFT relaxations from its two sides gave the structures before and after it. Those could stop at 0.05 eV/Å, so either may be a shelf and no true minimum.", "top_above_the_reactants_eV": {"rev-vdW-DF2": 0.13, "r²SCAN+rVV10": 0.08, "optB88-vdW": 0.14, "RPBE": 0.52, "range": "0.44 eV, 202% of their mean size (0.06 eV without RPBE)"}, "reaction_energy_eV": {"rev-vdW-DF2": -0.34, "r²SCAN+rVV10": -0.41, "optB88-vdW": -0.33, "RPBE": -0.12, "range": "0.29 eV, 97% of their mean size (0.08 eV without RPBE)", "signs": "agree"}, "rates": {"about": "By transition-state theory, at kT/h over the highest in free energy of the top and the two sides, with no tunnelling, diffusion or count of equivalent paths. Where two fragments meet, a constant is per site, and is to be multiplied by both coverages. The adsorbate's atoms vibrate harmonically on a rigid slab, with imaginary modes and those under 50 cm⁻¹ raised to that, which understates the entropy of what is loosely bound.", "°C": [200, 300, 400], "forward": {"rev-vdW-DF2_zero_point_change_to_the_top_eV": -0.1, "rev-vdW-DF2_prefactor_over_the_top_at_300_°C_per_s": "4.0e+10", "log10_rate_constant_per_s": {"rev-vdW-DF2": [10.4, 10.3, 10.3], "r²SCAN+rVV10": [10.9, 10.8, 10.7], "optB88-vdW": [10.2, 10.2, 10.2], "RPBE": [6.2, 6.9, 7.4], "range": [4.7, 3.9, 3.3], "range_without_RPBE": [0.7, 0.6, 0.5]}}, "backward": {"rev-vdW-DF2_zero_point_change_to_the_top_eV": -0.12, "rev-vdW-DF2_prefactor_over_the_top_at_300_°C_per_s": "3.8e+12", "log10_rate_constant_per_s": {"rev-vdW-DF2": [8.8, 9.5, 10.0], "r²SCAN+rVV10": [8.6, 9.3, 9.9], "optB88-vdW": [8.8, 9.5, 10.0], "RPBE": [7.0, 8.0, 8.8], "range": [1.8, 1.5, 1.2], "range_without_RPBE": [0.2, 0.2, 0.1]}}}, "in_rev-vdW-DF2": {"apart": {"acac*": "C to 1 Rh (×2); O to 1 Rh (×2); C to 2 Rh", "H2O*": "O to 1 Rh", "Hacac*": "C to 1 Rh (×2); O to 1 Rh (×2); C to 2 Rh", "OH*": "O to 2 Rh"}, "along_the_path": {"before": {"eV_against_the_top_on_the_structures_mesh": -0.11, "parting_O15–H16_Å": 1.0, "forming_O6–H16_Å": 1.74, "bonded": "C to 1 Rh (×3); O to 2 Rh (×3)"}, "top": {"eV_against_the_top_on_the_structures_mesh": 0.0, "parting_O15–H16_Å": 1.21, "forming_O6–H16_Å": 1.25, "bonded": "C to 1 Rh (×3); O to 1 Rh; O to 2 Rh (×2)"}, "after": {"eV_against_the_top_on_the_structures_mesh": -0.14, "parting_O15–H16_Å": 1.79, "forming_O6–H16_Å": 1.01, "bonded": "C to 1 Rh (×3); O to 1 Rh; O to 2 Rh (×2)"}}, "at_the_top": {"bonds_to_the_slab_Å": {"C5–Rh(s)": [2.21], "O6–Rh(s)": [2.2], "C7–Rh(s)": [2.08], "C9–Rh(s)": [2.12], "O14–Rh(s)": [2.14, 2.26], "O15–Rh(s)": [2.23, 2.27]}, "own_bonds_Å": {"C1–C5": 1.52, "C5–O6": 1.39, "C5–C7": 1.49, "C7–C9": 1.5, "C9–C10": 1.52, "C9–O14": 1.4, "O6–H16": 1.25, "O15–H16": 1.21}, "bader_charge_e": -0.94, "bader_charges_e": {"C1": 0.02, "C5": 0.45, "O6": -1.04, "C7": -0.1, "C9": 0.43, "C10": 0.02, "O14": -0.95, "O15": -1.11}, "work_function_eV": {"clean": 5.37, "with_it": 4.45}, "d_band_centre_of_the_bonded_atoms_when_clean_eV": -1.69, "largest_move_of_a_slab_atom_Å": 0.11, "wavenumbers_cm-1": "859i 109 121 131 171 185 189 213 216 241 263 296 308 337 358 455 488 503 533 547 587 607 745 773 799 841 897 963 985 996 1049 1091 1145 1194 1277 1334 1343 1394 1415 1416 1420 1428 1487 2900 2903 2926 2986 2988 3023 3031 3647", "structure_Å": "C1 0.00 0.00 2.98; H2 -0.16 1.08 2.83; H3 0.36 -0.17 4.01; H4 -0.97 -0.51 2.86; C5 1.02 -0.55 2.00; O6 2.22 0.15 2.02; C7 1.04 -2.04 1.89; H8 0.18 -2.50 2.42; C9 2.24 -2.94 1.85; C10 3.30 -2.76 2.92; H11 2.86 -3.04 3.90; H12 4.17 -3.41 2.73; H13 3.62 -1.71 2.98; O14 1.92 -4.29 1.65; O15 1.85 2.55 1.77; H16 2.01 1.38 2.04; H17 1.91 3.18 2.51; Rh(s) 0.42 0.25 0.04; Rh(s) 3.20 0.27 0.05; Rh(s) 0.42 -2.34 -0.08; Rh(s) 3.12 -2.39 0.00; Rh(s) 0.45 -5.01 0.09; Rh(s) 3.17 -5.04 0.09; Rh(s) 0.41 3.03 0.08; Rh(s) 3.20 3.02 0.06"}}, "run_times": ["a search for a fragment's poses with the learned potential PET-MAD (94 atoms): 779 s on 16 vCPUs (AMD EPYC).", "a search for a step's saddles with the learned potential PET-MAD (97 atoms): 688 s on 16 vCPUs (Intel Xeon).", "rev-vdW-DF2 search for a saddle and its ends in our DFT code, with the learned potential PET-MAD choosing the steps (97 atoms): 772 s on 16 vCPUs (AMD EPYC).", "rev-vdW-DF2 relaxation of a slab in our DFT code (80 atoms): 67 s on 16 vCPUs (Intel Xeon).", "rev-vdW-DF2 single point on a slab in our DFT code, with a search for lower electronic states, 3 runs (80 to 97 atoms): 36 to 509 s each on 16 vCPUs (AMD EPYC).", "r²SCAN+rVV10 single point on a slab in our DFT code, with a search for lower electronic states, 2 runs (80 to 97 atoms): 157 to 228 s each on 16 vCPUs (AMD EPYC).", "optB88-vdW single point on a slab in our DFT code, with a search for lower electronic states, 2 runs (80 to 97 atoms): 114 to 129 s each on 16 vCPUs (AMD EPYC, Intel Xeon).", "RPBE single point on a slab in our DFT code, with a search for lower electronic states, 2 runs (80 to 97 atoms): 109 to 153 s each on 16 vCPUs (Intel Xeon).", "searches for saddles and their ends with a learned potential, and not DFT (97 atoms): 21 s on one shared H100.", "rev-vdW-DF2 force constants of an adsorbate by finite differences in our DFT code, 3 runs (97 atoms): 1,188 to 1,812 s each on 16 vCPUs (Intel Xeon)."]}